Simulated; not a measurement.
{"series": "N adatoms on faces of Pt", "what_changes": "the face", "about": "These values are gathered from the members' own records, and the series may have further members that aren't given here. A pair of members is compared in the methods that have both. The methods disagree on it if two put it in opposite orders, each by more than any stated margin, and it's otherwise too close to tell if one is within that margin. Signs are counted likewise. A percentage is null where the mean size is within the margin. Agreement between methods doesn't show that they're right.", "quantities": [{"quantity": "barrier for hopping, in the easiest direction, in eV", "methods_and_checks": ["Plane-wave PAW in the DFT code. Sites and paths were searched on a learned potential that was corrected to each member's first method, and were converged in every semilocal one, while any hybrid's values are single points. A barrier for hopping is the highest saddle on the lowest route that was found from the adatom's lowest site to a copy of it, less that site's energy. On flat faces, mostly of metals, r²SCAN+rVV10's barriers have a median error of 26% against 87 measurements, which misses our mark of 20%."], "members": [{"member": "Pt(100)", "r²SCAN+rVV10": 0.325, "PBEsol": 0.308, "RPBE": 0.271}, {"member": "Pt(111)", "note": "Its own record lists a doubt.", "r²SCAN+rVV10": 0.873, "PBEsol": 0.855, "RPBE": 0.756}], "agreement": {"margin": 0.02, "all methods": {"on_each_member's_sign": {"agree": 2, "disagree": 0}, "on_each_pair's_order": {"agree": 1, "disagree": 0}}, "PBEsol against r²SCAN+rVV10": {"on_each_member's_sign": {"agree": 2, "disagree": 0}, "on_each_pair's_order": {"agree": 1, "disagree": 0}, "mean_difference": -0.0175, "mean_absolute_difference_as_percent_of_the_mean_size": 2.9, "mean_absolute_difference_in_changes_between_members_as_percent_of_their_mean_size": 0.2}, "RPBE against r²SCAN+rVV10": {"on_each_member's_sign": {"agree": 2, "disagree": 0}, "on_each_pair's_order": {"agree": 1, "disagree": 0}, "mean_difference": -0.0855, "mean_absolute_difference_as_percent_of_the_mean_size": 14.3, "mean_absolute_difference_in_changes_between_members_as_percent_of_their_mean_size": 11.5}}}, {"quantity": "adsorption energy, in eV", "methods_and_checks": ["Plane-wave PAW in the DFT code. Sites and paths were searched on a learned potential that was corrected to each member's first method, and were converged in every semilocal one, while any hybrid's values are single points. An adsorption energy is from the clean slab and the free atom, and is negative where the atom binds. Against 26 measured adsorption energies of metal atoms, nearly all on metals, r²SCAN+rVV10's median error is 26% (0.53 eV; always guessing the measured median gives 15%), and it binds too strongly in 21. That misses our mark of 10%."], "members": [{"member": "Pt(100)", "r²SCAN+rVV10": -4.528, "PBEsol": -5.266, "RPBE": -4.359}, {"member": "Pt(111)", "note": "Its own record lists a doubt.", "r²SCAN+rVV10": -4.624, "PBEsol": -5.339, "RPBE": -4.491}], "agreement": {"margin": 0.02, "all methods": {"on_each_member's_sign": {"agree": 2, "disagree": 0}, "on_each_pair's_order": {"agree": 1, "disagree": 0}}, "PBEsol against r²SCAN+rVV10": {"on_each_member's_sign": {"agree": 2, "disagree": 0}, "on_each_pair's_order": {"agree": 1, "disagree": 0}, "mean_difference": -0.727, "mean_absolute_difference_as_percent_of_the_mean_size": 15.9, "mean_absolute_difference_in_changes_between_members_as_percent_of_their_mean_size": 24.0}, "RPBE against r²SCAN+rVV10": {"on_each_member's_sign": {"agree": 2, "disagree": 0}, "on_each_pair's_order": {"agree": 1, "disagree": 0}, "mean_difference": 0.151, "mean_absolute_difference_as_percent_of_the_mean_size": 3.3, "mean_absolute_difference_in_changes_between_members_as_percent_of_their_mean_size": 37.5}}}]}